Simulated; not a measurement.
{"formula": "BiTaO4", "space_group": "Cm", "property": "Bader charges", "method": {"name": "r²SCAN, with Bader's analysis of the density", "program": "our DFT code", "known_error": "In our tests on over 100 crystals, our DFT code's and VASP's mean charges of an element differed by 0.01 e in the median, and by about 0.3 e at most, in perchlorates, where our DFT code's match a calculation with all the electrons."}, "notes": ["Sites are numbered by element in the order of the structure's list, and are given only where an element's atoms differ by 0.05 e or more.", "A Bader charge is not an oxidation state: in a salt it's usually smaller, and in an alloy it also counts how the atoms share the space.", "Our own script averages the atoms' charges, and gives any maximum of the density on a bond between two like atoms of a non-metal or metalloid to those atoms.", "The values leave out spin–orbit coupling.", "The remaining notes are on the crystal's structure and ground state.", "With spin–orbit coupling a gap in r²SCAN is usually too narrow, so it needn't be nearer the real one than the gap without."], "caution": "The crystal's structure or ground state is in some doubt; see the notes after the results.", "structure": {"cell": {"a": 11.804, "b": 3.92, "c": 3.974, "beta": 94.68}, "sites": [["Bi", "2a", 0, 0, 0], ["Ta", "2a", 0.2856, 0, 0.6418], ["O", "2a", 0.1245, 0, 0.6462], ["O", "2a", 0.2853, 0, 0.1779], ["O", "2a", 0.4601, 0, 0.7612], ["O", "2a", 0.8194, 0, 0.6981]], "relaxed_in": "r²SCAN", "starting_structure": "a calculated one from the Alexandria database"}, "values": {"mean_charges_e": {"Bi": 1.98, "Ta": 3.02, "O": -1.25}, "charges_of_unlike_sites_e": {"O1": -1.22, "O2": -1.24, "O3": -1.26, "O4": -1.28}, "mean_basin_volumes_Å3": {"Bi": 21.5, "Ta": 9.3, "O": 15.1}}, "ground_state": {"method": "r²SCAN", "program": "our DFT code", "energy_above_hull_meV_per_atom": 87, "magnetic_order": "none"}, "notes_on_the_results": {"notes": ["The remaining notes are on the crystal's structure and ground state.", "The crystal lies 87 meV per atom above another structure of this formula, a measured one (COD 1532721) in space group Pnna.", "Without spin–orbit coupling, a wide gap in r²SCAN of an oxide of Bi is typically within about 10% of the measured edge of absorption."]}, "run_times": {"this_property": ["Our DFT code, r²SCAN single point with Bader charges (6 atoms, 420 k-points): 16 s on 4 vCPUs (AMD EPYC)."]}}